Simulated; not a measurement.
{"formula": "K3Pt2O4", "space_group": "Cmcm", "property": "refractive index and optical absorption", "method": {"name": "r²SCAN by independent particles, moved to HSE06's gap, without excitons, local fields, phonons or spin–orbit coupling", "program": "dft"}, "notes": ["Optical spectrum by independent particles, in the DFT code with r²SCAN, without excitons, local fields, phonons or spin–orbit coupling. Every transition is moved up by 0.73 eV, which makes the least direct gap 0.79 eV, as in HSE06. That is also its band gap.", "The remaining notes are on the crystal's structure and ground state.", "The ground state's two gaps alone don't show whether spin–orbit coupling has inverted the bands.", "r²SCAN can choose the wrong magnetic order, or give one to a crystal that really has none."], "caution": "Some of these results are doubtful; see the notes after them.", "values": {"refractive_index_at_589_nm": null, "onset_of_direct_absorption_at_1_per_μm_eV": null}, "structure": {"cell": {"a": 6.06, "b": 9.278, "c": 11.522}, "sites": [["K", "4c", 0, 0.2825, 0.25], ["K", "8f", 0, 0.354, 0.5666], ["Pt", "4a", 0, 0, 0], ["Pt", "4c", 0, 0.9163, 0.25], ["O", "16h", 0.2094, 0.0878, 0.6139]], "relaxed_in": "r²SCAN", "starting_structure": "a measured one from the Crystallography Open Database"}, "ground_state": {"method": "r²SCAN", "program": "dft", "energy_above_hull_meV_per_atom": 0, "magnetic_order": "ferromagnetic", "kind_of_order_is_decided_in_this_method": false}, "notes_on_the_results": {"notes": ["The unshifted direct gap is under 0.15 eV. The dipoles grow as one over that gap, and a shift doesn't shrink them, so the absorption near the edge can be far too high. So none of the figures in these notes is given as a value.", "The transition across r²SCAN's least direct gap, at Γ, is forbidden or nearly so: its Kane energy 2|p|²/m is under 0.01 eV. No transition at that point up to 3.0 eV higher has a mean Kane energy of 1 eV.", "Averaged over polarisations, absorption reaches 1 per μm (10⁴ cm⁻¹) at 0.99 eV, which is 0.20 eV above the band gap of 0.79 eV, and 10 per μm at 1.15 eV. At 589 nm (2.10 eV) it is 2.6 per μm.", "Some polarisation reaches 1 per μm at 0.81 eV, and each has done so by 1.01 eV. But they don't all reach it at once until 1.49 eV, so no spread is given. By axis, it is first reached at 0.81 eV along a, 0.90 eV along b and 1.01 eV along c.", "Up to 8 eV, the mean ε₂ has 5 peaks, of which the lowest in energy and the most prominent are 15 at 1.3 eV, 1.3 at 4.2 eV, 2.8 at 5.5 eV and 5.6 at 6.4 eV.", "With the ions held, the mean permittivity is 6.91 in the static limit, for a long-wave index of 2.63 and a birefringence of 1.563. At 589 nm the mean refractive index is 1.31 (2.02 along a, 1.81 along b and 0.04 along c), with a birefringence of 1.989. That photon's energy lies above the direct gap, so the index there is the real part of a complex one, and can change fast with the wavelength. The mean index rises by 0.7573 from 656 to 486 nm, for an Abbe number of 0.4, which doesn't count, since the crystal absorbs at or near those wavelengths.", "Sunlight (AM1.5G) offers 55.1 mA/cm² above the band gap of 0.79 eV, of which a film 500 nm thick on a mirror, with no reflection at its front, absorbs 48.9. With only the radiative loss of a perfect absorber with that gap, the film's efficiency would be 22.7%.", "The shift exceeds the gap that it corrects, so the strength of the absorption near the edge is uncertain. In a magnet one shift for all transitions is crude, and those within an ion's own shell, which colour many such crystals, are missing. If p, d or f levels of Pt form a band edge, spin–orbit coupling mixes them, which can brighten a weak or forbidden transition, though not one that parity forbids, and can shrink the spread between polarisations.", "HSE06 can hold up moments and open a false gap in a compound of a 4d or 5d metal that is really a metal, as many ruthenates and molybdates are.", "The remaining notes are on the crystal's structure and ground state.", "The magnetic order is undecided, since the lowest states are too close to rank with confidence.", "In r²SCAN, a gap as narrow as this crystal's is often half the real one, or less."], "on_the_method": {"known_error": "Our tests don't cover a spectrum that fails its checks."}}, "run_times": {"this_property": ["HSE06 single point (18 atoms, 32 k-points, spin-polarised): 52 s on 16 vCPUs (AMD EPYC).", "PBEsol+U single point, 2 runs (18 atoms, 12 k-points, spin-polarised): 7 to 13 s each on 4 vCPUs (AMD EPYC).", "PBEsol+U search for the lowest filling of the orbitals (18 atoms, 12 k-points, spin-polarised, light settings): 14 s on 4 vCPUs (AMD EPYC).", "HSE06 single point (18 atoms, 32 k-points, spin-polarised): 2.2 min on 16 vCPUs (AMD EPYC).", "HSE06 single point with band energies (18 atoms, 32 k-points, bands at 4 k-points, spin-polarised): 77 s on 16 vCPUs (AMD EPYC).", "r²SCAN single point with independent-particle optics, 2 runs (18 atoms, 288 k-points, spin-polarised): 49 s (1 k-point for the optics, 42 empty bands) and 14 min (85 empty bands) on 16 vCPUs (AMD EPYC).", "Together these used 5.1 vCPU-hours."]}}